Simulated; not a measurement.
{"material": "GaN with Mg on 2.08% of the cation sites and O on 2.08% of the anion sites, stress-free", "series": ["Wurtzites with 1 Mg on cation sites and 1 O on anion sites, in a cell of 48 formula units, stress-free: the host changes", "GaN with 1 X on cation sites and 1 O on anion sites, in a cell of 48 formula units, stress-free: the element X changes", "GaN with n Mg on cation sites and n O on anion sites, in a cell of 48 formula units, stress-free: the number n changes"], "method": "Plane-wave PAW DFT in our DFT code, with static nuclei, in a neutral periodic cell of 48 formula units, Ga47MgN47O. Structures were searched with the learned potential PET-MAD, which also proposed the steps, and relaxed on r²SCAN+rVV10's forces at the k-point (¼, ¼, ¼). Values in r²SCAN, PBEsol and LDA are each relaxed again in that functional, on its own lattice, and HSE06's are single points on the r²SCAN+rVV10 structures. Energies, gaps and charges are taken on four k-points that include Γ, after a search for lower electronic states, which also tries spin in the main method, and in the others if the gap is narrow. A gap is between the last filled and the first empty level there, a defect's included. The smooth cutoff is centred at 570 eV, or 510 eV in HSE06. The cell's size and c/a are free, and it keeps its hexagonal shape. The cations are in one fixed quasi-random arrangement. Coordinations are Hoppe's effective ones, with their weighted bond lengths. The dopants' and vacancies' sites aren't searched again in the reversed state, so it can differ in energy. Uniform reversal is a climbing elastic band on which the columns of atoms along c are held in step. The atoms are otherwise free. A barrier is its top over the starting state. That top wasn't tested for a second unstable direction, so a lower way may lie beside it. The polarisation is half the charge that a reversal moves along c, by Berry phases. Those phases, and the images' and the reversed state's energies, are at (¼, ¼, ¼). The steepest slope is the field along c at which the band's own path would run downhill throughout. Nothing is relaxed in a field, so it only estimates the intrinsic coercive field. Real films switch by nuclei and moving walls, at lower fields. The free path holds no atoms, and its barrier depends on the cell's size. It was searched with PET-MAD, on which its way between the saddles rests. The other methods have only the saddle that is highest in the main one.", "known_errors": ["The checks against measurements give mean differences, for r²SCAN+rVV10 unless another method is named. Our marks were set beforehand. A value's is in brackets, and changes between compositions or stresses have to be within 50% of their size, with 80% going the right way.", "The polarisation, against the remanent one of AlScN, AlBN, AlYN, AlGdN, GaScN and ZnMgO films: 7% off on 15 values (mark 10%); the changes are 37% off; 6 of 6 go the right way. This met our marks.", "The steepest slope of a uniform reversal's energy against its polarisation, in stress-free cells, against alloy films' coercive fields: 4.0 times as large on 9 values (mark 50%). This missed our marks. In clamped AlScN it's 6 times. Films switch by nuclei and moving walls.", "That slope's relative changes, against those of coercive fields: the changes are 39% off; 12 of 14 go the right way. This met our marks.", "Barriers have no measured values. Other dopants weren't checked, nor the effects of vacancies.", "VASP's r²SCAN+rVV10 differs by 1% on 6 barriers (of 228 meV per formula unit on average).", "In undoped crystals, on 24 barriers (of 409 meV per formula unit on average), the differences from the RPA are 3% for r²SCAN+rVV10, 4% for r²SCAN, 8% for PBEsol, 4% for LDA and 2% for HSE06.", "The free path is searched twice, the second time harder, and the lower sound one is kept. ", "Our DFT code warns that the Berry phases' mesh is coarse, but 2×2×4 k-points changed 7 polarisations by 0.2% at most.", "Another quasi-random arrangement of the dopants changed 12 uniform barriers by 4% on average, and 19 meV per formula unit at most."], "starting_state": {"r²SCAN+rVV10": {"a_A": 3.18, "c_A": 5.176, "c_over_a": 1.628, "mean_u": 0.3771, "least_and_most_buckling_of_a_column_A": [0.58, 0.65], "volume_per_cation_site_A3": 22.66, "by_element": {"Ga": {"coordination": 4.0, "bond_A": 1.943, "bader_charge_e": 1.67}, "Mg": {"coordination": 4.0, "bond_A": 2.026, "bader_charge_e": 1.7}, "N": {"coordination": 4.0, "bond_A": 1.943, "bader_charge_e": -1.68}, "O": {"coordination": 4.0, "bond_A": 1.998, "bader_charge_e": -1.42}}}, "gap_eV": {"r²SCAN+rVV10": 2.33, "HSE06": 3.23}}, "uniform_reversal": {"by the layered hexagonal structure": {"motion": "Each buckled layer flattens, and buckles the other way.", "barrier_meV_per_formula_unit": {"r²SCAN+rVV10": 467.9, "r²SCAN": 473.6, "PBEsol": 447.0, "LDA": 464.7, "HSE06": 468.5}, "polarisation_uC_per_cm2": {"r²SCAN+rVV10": 132.5, "r²SCAN": 131.9, "PBEsol": 132.1, "LDA": 134.9}, "steepest_slope_as_a_field_there_and_back_MV_per_cm": {"r²SCAN+rVV10": [40.2, 40.1], "r²SCAN": [38.6, 38.6], "PBEsol": [38.5, 38.7], "LDA": [40.6, 40.5]}, "reversed_state's_energy_meV_per_formula_unit": {"r²SCAN+rVV10": 0.0, "r²SCAN": 0.0, "PBEsol": 0.0, "LDA": 0.0}, "r²SCAN+rVV10": {"anions'_mean_travel_against_the_cations_A": 1.273, "effective_charge_of_an_anion_over_that_travel_e": -2.95, "images": {"charge_switched_uC_per_cm2": [0.0, 6.7, 17.7, 35.8, 62.6, 95.6, 132.5, 169.4, 202.5, 229.3, 247.4, 258.4, 265.1], "energy_meV_per_formula_unit": [0.0, 23.9, 86.3, 181.3, 306.4, 421.0, 468.6, 421.1, 306.4, 181.1, 86.2, 24.0, 0.0], "largest_force_left_eV_per_A": 0.08}}, "top": {"r²SCAN+rVV10": {"a_A": 3.305, "c_A": 4.696, "c_over_a": 1.421, "mean_u": 0.5, "least_and_most_buckling_of_a_column_A": [0.0, 0.0], "volume_per_cation_site_A3": 22.21, "by_element": {"Ga": {"coordination": 3.5, "bond_A": 1.935, "bader_charge_e": 1.71}, "Mg": {"coordination": 4.1, "bond_A": 2.05, "bader_charge_e": 1.72}, "N": {"coordination": 3.5, "bond_A": 1.937, "bader_charge_e": -1.72}, "O": {"coordination": 3.1, "bond_A": 1.925, "bader_charge_e": -1.44}}}, "gap_eV": {"r²SCAN+rVV10": 1.9, "HSE06": 2.73}}}}, "lowest_free_path_found": {"search": "PET-MAD relaxed 10 paths, towards 1 reversed state. The one that was kept, by its r²SCAN+rVV10 top, began as the route by the layered hexagonal structure, taken by single columns. It has 22 high summits in PET-MAD, of which r²SCAN+rVV10 refined 1.", "barrier_meV_per_formula_unit": {"r²SCAN+rVV10": 117.1, "r²SCAN": 111.2, "PBEsol": 110.0, "LDA": 117.3, "HSE06": 107.7}, "r²SCAN+rVV10": {"barrier_eV_per_cell": 5.62, "barrier_over_the_lowest_uniform_one": 0.25, "columns_at_the_top": {"under a fifth of the way": 18, "on their way": 1, "over four fifths of the way": 5}}, "top": {"r²SCAN+rVV10": {"a_A": 3.197, "c_A": 5.243, "c_over_a": 1.64, "mean_u": 0.433, "least_and_most_buckling_of_a_column_A": [-0.66, 0.67], "volume_per_cation_site_A3": 23.2, "by_element": {"Ga": {"coordination": 3.9, "bond_A": 1.939, "bader_charge_e": 1.67}, "Mg": {"coordination": 3.9, "bond_A": 2.025, "bader_charge_e": 1.71}, "N": {"coordination": 3.9, "bond_A": 1.94, "bader_charge_e": -1.68}, "O": {"coordination": 3.9, "bond_A": 1.986, "bader_charge_e": -1.43}}}, "gap_eV": {"r²SCAN+rVV10": 2.16, "HSE06": 3.04}}}, "changes": {"from": "GaN, stress-free", "the barrier to uniform reversal by the layered hexagonal structure, in meV per formula unit": {"r²SCAN+rVV10": -22.3, "r²SCAN": -21.8, "PBEsol": -21.1, "LDA": -22.3, "HSE06": -21.2, "methods_agree_on_the_sign": "yes"}, "the barrier on the lowest free path found, in meV per formula unit": {"r²SCAN+rVV10": -9.1, "r²SCAN": -8.8, "PBEsol": -8.5, "LDA": -9.3, "HSE06": -8.7, "methods_agree_on_the_sign": "yes"}, "the polarisation that reverses by the layered hexagonal structure, in μC/cm²": {"r²SCAN+rVV10": -1.7, "r²SCAN": -1.6, "PBEsol": -1.6, "LDA": -1.7, "methods_agree_on_the_sign": "yes"}}, "r²SCAN+rVV10_structure_at_the_top_by_the_layered_hexagonal_structure": {"cell_A": [[9.915, 0.0, 0.0], [0.0, 11.449, 0.0], [0.0, 0.0, 9.392]], "fractional_positions": {"Ga": "0.9978 0.0013 0.9693; 0.1690 0.2490 0.9693; 0.0010 0.1671 0.2206; 0.1668 0.4172 0.2172; 0.9972 0.0009 0.4692; 0.1667 0.2544 0.4693; 0.0010 0.1671 0.7179; 0.1668 0.4172 0.7213; 0.0003 0.4999 0.9692; 0.1670 0.7478 0.9693; 0.9995 0.6669 0.2204; 0.1670 0.9168 0.2051; 0.9988 0.4999 0.4693; 0.1654 0.7466 0.4693; 0.9995 0.6669 0.7182; 0.1670 0.9168 0.7334; 0.3375 0.0021 0.9693; 0.4982 0.2491 0.9693; 0.3331 0.1663 0.2321; 0.5001 0.4165 0.2182; 0.5011 0.2525 0.4693; 0.3331 0.1663 0.7065; 0.5001 0.4165 0.7204; 0.3336 0.5003 0.9693; 0.4999 0.7521 0.9693; 0.3342 0.6671 0.2214; 0.4993 0.9166 0.2315; 0.3340 0.5002 0.4693; 0.5041 0.7478 0.4693; 0.3342 0.6670 0.7172; 0.4993 0.9166 0.7070; 0.6646 0.9997 0.9692; 0.8334 0.2492 0.9693; 0.6663 0.1667 0.2182; 0.8336 0.4162 0.2173; 0.6681 0.9999 0.4693; 0.8333 0.2495 0.4692; 0.6664 0.1667 0.7203; 0.8336 0.4162 0.7212; 0.6666 0.4995 0.9693; 0.8336 0.7506 0.9692; 0.6668 0.6662 0.2161; 0.8328 0.9169 0.2200; 0.6682 0.4994 0.4693; 0.8323 0.7498 0.4693; 0.6668 0.6662 0.7225; 0.8329 0.9169 0.7185", "Mg": "0.3298 0.9984 0.4693", "N": "0.0015 0.9994 0.2266; 0.1667 0.2507 0.2179; 0.0015 0.1674 0.4692; 0.1657 0.4200 0.4693; 0.0015 0.9994 0.7119; 0.1667 0.2507 0.7206; 0.0007 0.1659 0.9693; 0.1670 0.4165 0.9693; 0.9999 0.5005 0.2174; 0.1666 0.7513 0.2278; 0.9978 0.6661 0.4693; 0.9999 0.5005 0.7211; 0.1667 0.7513 0.7107; 0.0010 0.6673 0.9692; 0.1662 0.9163 0.9693; 0.3314 0.9990 0.2223; 0.5000 0.2500 0.2193; 0.3328 0.1744 0.4693; 0.5014 0.4189 0.4692; 0.3314 0.9990 0.7163; 0.5000 0.2500 0.7192; 0.3335 0.1662 0.9693; 0.4996 0.4164 0.9693; 0.3335 0.5005 0.2191; 0.5005 0.7497 0.2176; 0.3348 0.6675 0.4693; 0.5068 0.9122 0.4693; 0.3335 0.5005 0.7195; 0.5005 0.7496 0.7209; 0.3327 0.6674 0.9693; 0.4997 0.9170 0.9692; 0.6666 0.0001 0.2185; 0.8339 0.2495 0.2187; 0.6669 0.1667 0.4693; 0.8338 0.4158 0.4693; 0.6666 0.0001 0.7200; 0.8339 0.2495 0.7198; 0.6663 0.1667 0.9693; 0.8338 0.4161 0.9693; 0.6672 0.4996 0.2169; 0.8333 0.7503 0.2170; 0.6690 0.6645 0.4693; 0.8339 0.9157 0.4693; 0.6672 0.4996 0.7216; 0.8333 0.7503 0.7215; 0.6667 0.6669 0.9692; 0.8337 0.9176 0.9692", "O": "0.1581 0.9121 0.4692"}}, "run_times": ["one route's r²SCAN+rVV10 relaxations and elastic bands in our DFT code, with starts and steps from PET-MAD (96 atoms): 3,922 s on 8 vCPUs (Intel Xeon).", "a search for paths with PET-MAD, and its r²SCAN+rVV10 saddles in our DFT code, 2 runs (96 atoms): 1,927 to 4,026 s each on 16 vCPUs (AMD EPYC, Intel Xeon).", "r²SCAN+rVV10 single points in our DFT code, with a search for lower electronic states and Bader charges (96 atoms): 561 s on 8 vCPUs (Intel Xeon).", "the phases, bands and saddle relaxed again in r²SCAN, in our DFT code, with steps from PET-MAD (96 atoms): 1,109 s on 8 vCPUs (Intel Xeon).", "r²SCAN single points in our DFT code, with a search for lower electronic states (96 atoms): 111 s on 8 vCPUs (AMD EPYC).", "the phases, bands and saddle relaxed again in PBEsol, in our DFT code, with steps from PET-MAD (96 atoms): 416 s on 8 vCPUs (Intel Xeon).", "PBEsol single points in our DFT code, with a search for lower electronic states (96 atoms): 677 s on 8 vCPUs (Intel Xeon).", "the phases, bands and saddle relaxed again in LDA, in our DFT code, with steps from PET-MAD (96 atoms): 341 s on 8 vCPUs (Intel Xeon).", "LDA single points in our DFT code, with a search for lower electronic states (96 atoms): 211 s on 8 vCPUs (Intel Xeon).", "HSE06 single points in our DFT code, with a search for lower electronic states (96 atoms): 5,098 s on 16 vCPUs (Intel Xeon).", "r²SCAN+rVV10 single points in our DFT code, with a search for lower electronic states and Berry phases (96 atoms): 286 s on 8 vCPUs (Intel Xeon).", "r²SCAN single points in our DFT code, with a search for lower electronic states and Berry phases (96 atoms): 197 s on 8 vCPUs (Intel Xeon).", "PBEsol single points in our DFT code, with a search for lower electronic states and Berry phases (96 atoms): 222 s on 8 vCPUs (Intel Xeon).", "LDA single points in our DFT code, with a search for lower electronic states and Berry phases (96 atoms): 289 s on 8 vCPUs (Intel Xeon)."]}